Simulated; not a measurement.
{"property": "how strain changes a point defect's energies", "host": "fluorite-type CoSi2", "formula": "CoSi2", "defect": "Ir on a site of Co", "symbol": "Ir_Co", "method": "Plane-wave PAW DFT, in a supercell of 96 sites with 6×6×6 k-points, Methfessel–Paxton smearing of 0.2 eV and the defect's own symmetry, at 0 K and without vibrations, dispersion or spin–orbit coupling. It started on that site and was rattled and relaxed, and no other site was searched. PBEsol relaxed the atoms to 0.005 eV/Å without strain, and to 0.01 at each strain of the series. r²SCAN and RPBE each moved the atoms again, without strain. Each method has its own lattice and elastic constants, and its cutoff's middle is 390 eV in PBEsol, 570 eV in r²SCAN and 390 eV in RPBE. Each relaxed cell was searched for lower electronic states of that symmetry. A strained one starts from the unstrained structure and magnetic order, so another form may come lower under strain. Dipoles come from the stress less the perfect supercell's, averaged over the defect's own symmetry.", "known_error": "On about 4×4×4 k-points the main method (PBEsol, or RPBE in Fe, Co and Ni) missed 63 measured volumes of solutes and vacancies in elemental metals by just over 25% of their mean size on average, with every clear sign right, which narrowly fails a mark that was set beforehand. It was worst in iron and for both vacancies that were checked, whose contractions came out about twice the measured ones. No compound was checked. The series' departures from straight lines depend on the k-mesh, and are unsure.", "definitions": "Strain and stress are positive in tension. The conventional cell's a lies along x and its b in the plane of x and y, and tensors are listed as xx, yy, zz, yz, xz and xy. The elastic dipole is minus the formation energy's slope in the strain, with the atoms' chemical potentials fixed. The relaxation volume is that energy's slope in the pressure, where 1 Å³ is 6.24 meV/GPa. It's the crystal's change of volume at a fixed number of sites. An atom's listed neighbours are only its nearest, and may leave out bonds that are over about a tenth longer. Under biaxial strain the crystal is a film on the named plane with a free face, and under uniaxial stress a bar along the named direction with free sides, both by linear elasticity.", "notes": [], "host_crystal": {"space_group": "Fm-3m", "a_b_c_Å": {"PBEsol": [5.312, 5.312, 5.312], "r²SCAN": [5.315, 5.315, 5.315], "RPBE": [5.391, 5.391, 5.391]}, "volume_per_atom_Å3": {"PBEsol": 12.49, "r²SCAN": 12.51, "RPBE": 13.05}, "bulk_modulus_GPa": {"PBEsol": 194, "r²SCAN": 197, "RPBE": 171}, "elastic_constants_in_PBEsol_GPa": {"C11": 263, "C12": 160, "C44": 96}}, "structure_in_PBEsol": {"point_group_within_0.04_Å": "m-3m", "in_words": "One Ir has 8 Si at 2.42 Å, and lies on a site of Co, which in the perfect crystal has 8 neighbours at a mean 2.30 Å.", "nearest_atoms_Å": ["Ir 0.00 0.00 0.00", "Si 1.40 1.40 1.40", "Si -1.40 -1.40 -1.40", "Si 1.40 1.40 -1.40", "Si 1.40 -1.40 1.40", "Si -1.40 1.40 -1.40", "Si 1.40 -1.40 -1.40", "Si -1.40 -1.40 1.40", "Si -1.40 1.40 1.40"]}, "Bader_charges_and_volumes_in_PBEsol": "Ir -2.42 e and 22.9 Å³; the perfect host's Co -1.17 e and 13.5 Å³; the perfect host's Si +0.58 e and 12.0 Å³", "elastic_dipole_eV": {"PBEsol": [9.7, 9.7, 9.7, 0.0, 0.0, 0.0], "r²SCAN": [9.9, 9.9, 9.9, 0.0, 0.0, 0.0], "RPBE": [8.5, 8.5, 8.5, 0.0, 0.0, 0.0]}, "relaxation_volume_Å3": {"PBEsol": 8.0, "r²SCAN": 8.1, "RPBE": 8.0}, "slopes_of_the_formation_energy": {"meV_per_%_of_biaxial_strain": {"(0 0 1)": {"PBEsol": -75, "r²SCAN": -79, "RPBE": -64}}, "meV_per_%_of_strain_under_uniaxial_stress": {"[1 0 0]": {"PBEsol": -23, "r²SCAN": -25, "RPBE": -20}}}, "agreement_of_the_methods": "Each of the defect's volumes and slopes has 3 methods. Of the 3 that aren't close to zero, they agree on every sign, and their range is a median 19% of the largest size.", "series_in_PBEsol": {"hydrostatic_pressure": {"volume_change_%": [-1.5, 0.0, 1.5], "pressure_GPa": [3.02, 0.0, -2.81], "defect": {"change_in_formation_energy_meV": [150, 0, -141], "mean_distance_from_Ir_to_its_8_nearest_Si_Å": [2.411, 2.422, 2.434]}}, "biaxial_strain_on_(0 0 1)": {"strain_%": [-2.0, -1.0, 0.0, 1.0, 2.0], "stress_GPa": [-4.57, -2.27, 0.0, 2.28, 4.63], "volume_change_per_unit_strain": 0.78, "defect": {"change_in_formation_energy_meV": [141, 73, 0, -78, -159], "mean_distance_from_Ir_to_its_8_nearest_Si_Å": [2.413, 2.417, 2.422, 2.428, 2.435]}}, "uniaxial_stress_along_[1 0 0]": {"strain_%": [-1.0, 0.0, 1.0], "stress_GPa": [-1.47, 0.0, 1.36], "volume_change_per_unit_strain": 0.24, "defect": {"change_in_formation_energy_meV": [22, 0, -25], "mean_distance_from_Ir_to_its_8_nearest_Si_Å": [2.42, 2.422, 2.424]}}}, "run_times": ["PBEsol relaxation, in the DFT code (96 atoms): 21 s on 16 vCPUs (AMD EPYC).", "PBEsol relaxation and search for lower states of the perfect supercell, in the DFT code (96 atoms): 55 s on 16 vCPUs (AMD EPYC).", "PBEsol relaxation and search for lower states, in the DFT code (96 atoms): 524 s on 16 vCPUs (Intel Xeon).", "PBEsol relaxations and searches for lower states under strain of the perfect supercell, in the DFT code, 3 runs (96 atoms): 101 to 382 s each on 16 vCPUs (AMD EPYC).", "PBEsol relaxations and searches for lower states under strain, in the DFT code, 3 runs (96 atoms): 323 to 1,926 s each on 16 vCPUs (AMD EPYC, Intel Xeon).", "r²SCAN relaxation and search for lower states of the perfect supercell, in the DFT code (96 atoms): 144 s on 16 vCPUs (AMD EPYC).", "r²SCAN relaxation and search for lower states, in the DFT code (96 atoms): 776 s on 16 vCPUs (Intel Xeon).", "RPBE relaxation and search for lower states of the perfect supercell, in the DFT code (96 atoms): 84 s on 16 vCPUs (AMD EPYC).", "RPBE relaxation and search for lower states, in the DFT code (96 atoms): 191 s on 16 vCPUs (Intel Xeon Platinum 8488C)."]}